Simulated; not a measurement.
{"material": "amorphous Al₀.₇Si₀.₃O₁.₆₅ on 4H-SiC", "family": "amorphous insulators on GaN and silicon carbide", "design": {"channel": "4H-SiC", "host": "Al", "guest": "Si", "share": 0.3, "nitrogen": 0}, "what": "one periodic stack of amorphous Al₀.₇Si₀.₃O₁.₆₅ and 4H-SiC(0001), with two interfaces", "formula": "Al30C120H24O83Si133", "method": "Quenched from the melt with the learned potential PET-MAD, and partly relaxed in r²SCAN with the channel's inner planes held. The barriers use this stack's line-up, HSE06 edges for the channel, and dielectric-dependent PBE0 edges for the vibrating glass. The channel is two mirrored halves, whose backs are capped with hydrogen and face each other across a gap.", "check_against_measurements": {"summary": "Barriers for holes were compared with 18 photoemission values from three groups, mostly of simple oxides on GaN. A change of insulator within one group's values was 0.63 eV off, against 1.03 eV for predicting no change, but among the metal oxides alone it was hardly better than predicting no change. Barriers for electrons failed the same check (1.6 eV off, no better than no change), and oxynitrides, the interface's own dipole and the other properties are unchecked.", "properties": {"barrier for holes": {"bar": "missed, with an error in a change of 0.63 eV, where 0.5 was allowed and predicting no change gives 1.03", "least_change_taken_as_resolved": "0.65 eV"}}, "failed": {"barrier for electrons": "an error in a change of 1.63 eV, against a bar of 0.50 and 1.60 for predicting no change"}}, "caveats": ["The hybrid's gaps of these glasses can miss those of real films by about 2 eV either way. Silica's is 9.9 eV against a measured 8.9 (Afanas'ev and Stesmans, 2000), and MgO's barriers on GaN are 2.3 eV for holes and 0.1 for electrons, against a measured 1.2 and 2.8 (Supardan and colleagues, 2019)."], "caution": "Some of these results are doubtful; see the notes after them.", "against_photoemission": "This very pair wasn't compared. In the check's Al₂O₃ on 4H-SiC, the insulator's conduction edge over the channel's valence edge is 0.82 eV below one group's measured value, and the barrier for holes is 0.71 eV above one group's measured value. This design may miss by another amount.", "quench_ps": 13.8, "barriers_ev": {"electrons": 2.196, "holes": 2.528}, "r2scan_gap_at_one_k_point_ev": 2.883, "largest_force_left_ev_angstrom": 0.016, "structure_from_learned_potential": {"lattice_angstrom": [[9.228, 5.328, 0.0], [-9.228, 5.328, 0.0], [0.0, 0.0, 45.392]], "sites_fractional": [["Si", 0.0009, 0.5044, 0.6059], ["Si", 0.1821, 0.8444, 0.6052], ["Si", 0.0021, 0.0077, 0.6063], ["Si", 0.1623, 0.3376, 0.6038], ["Si", 0.3371, 0.6712, 0.604], ["Si", 0.3389, 0.1706, 0.6022], ["Si", 0.5076, 0.5047, 0.6042], ["Si", 0.6637, 0.829, 0.6045], ["Si", 0.502, 0.0044, 0.6015], ["Si", 0.671, 0.3345, 0.6008], ["Si", 0.8364, 0.67, 0.6039], ["Si", 0.83, 0.1629, 0.6009], ["C", 0.1689, 0.6695, 0.5914], ["C", 0.3379, 0.0056, 0.5877], ["C", 0.1684, 0.172, 0.5912], ["C", 0.336, 0.5019, 0.5915], ["C", 0.5006, 0.8358, 0.5898], ["C", 0.5042, 0.3384, 0.5894], ["C", 0.6696, 0.6682, 0.5891], ["C", 0.8337, 0.997, 0.5902], ["C", 0.6679, 0.1676, 0.5879], ["C", 0.838, 0.5038, 0.5896], ["C", 0.0073, 0.8406, 0.593], ["C", 0.9973, 0.3359, 0.5896], ["Si", 0.1668, 0.6672, 0.5489], ["Si", 0.3336, 0.0004, 0.5474], ["Si", 0.1663, 0.1673, 0.5487], ["Si", 0.3339, 0.5002, 0.5487], ["Si", 0.4997, 0.8333, 0.5482], ["Si", 0.5007, 0.3347, 0.5479], ["Si", 0.6671, 0.6667, 0.5481], ["Si", 0.8336, 0.9986, 0.5484], ["Si", 0.6667, 0.1667, 0.547], ["Si", 0.8348, 0.5009, 0.5482], ["Si", 0.0015, 0.8352, 0.5495], ["Si", 0.9995, 0.3344, 0.5481], ["C", 0.1667, 0.5, 0.5345], ["C", 0.3333, 0.8333, 0.5345], ["C", 0.1667, 1.0, 0.5345], ["C", 0.3333, 0.3333, 0.5345], ["C", 0.5, 0.6667, 0.5345], ["C", 0.5, 0.1667, 0.5345], ["C", 0.6667, 0.5, 0.5345], ["C", 0.8333, 0.8333, 0.5345], ["C", 0.6667, 1.0, 0.5345], ["C", 0.8333, 0.3333, 0.5345], ["C", 0.0, 0.6667, 0.5345], ["C", 0.0, 0.1667, 0.5345], ["Si", 0.1667, 0.5, 0.4928], ["Si", 0.3333, 0.8333, 0.4928], ["Si", 0.1667, 1.0, 0.4928], ["Si", 0.3333, 0.3333, 0.4928], ["Si", 0.5, 0.6667, 0.4928], ["Si", 0.5, 0.1667, 0.4928], ["Si", 0.6667, 0.5, 0.4928], ["Si", 0.8333, 0.8333, 0.4928], ["Si", 0.6667, 1.0, 0.4928], ["Si", 0.8333, 0.3333, 0.4928], ["Si", 0.0, 0.6667, 0.4928], ["Si", 0.0, 0.1667, 0.4928], ["C", 0.1667, 0.6667, 0.4789], ["C", 0.3333, 0.0, 0.4789], ["C", 0.1667, 0.1667, 0.4789], ["C", 0.3333, 0.5, 0.4789], ["C", 0.5, 0.8333, 0.4789], ["C", 0.5, 0.3333, 0.4789], ["C", 0.6667, 0.6667, 0.4789], ["C", 0.8333, 0.0, 0.4789], ["C", 0.6667, 0.1667, 0.4789], ["C", 0.8333, 0.5, 0.4789], ["C", 0.0, 0.8333, 0.4789], ["C", 0.0, 0.3333, 0.4789], ["Si", 0.1667, 0.6667, 0.4373], ["Si", 0.3333, 0.0, 0.4373], ["Si", 0.1667, 0.1667, 0.4373], ["Si", 0.3333, 0.5, 0.4373], ["Si", 0.5, 0.8333, 0.4373], ["Si", 0.5, 0.3333, 0.4373], ["Si", 0.6667, 0.6667, 0.4373], ["Si", 0.8333, 0.0, 0.4373], ["Si", 0.6667, 0.1667, 0.4373], ["Si", 0.8333, 0.5, 0.4373], ["Si", 0.0, 0.8333, 0.4373], ["Si", 0.0, 0.3333, 0.4373], ["C", 1.0, 0.5, 0.4236], ["C", 0.1667, 0.8333, 0.4236], ["C", 0.0, 0.0, 0.4236], ["C", 0.1667, 0.3333, 0.4236], ["C", 0.3333, 0.6667, 0.4236], ["C", 0.3333, 0.1667, 0.4236], ["C", 0.5, 0.5, 0.4236], ["C", 0.6667, 0.8333, 0.4236], ["C", 0.5, 1.0, 0.4236], ["C", 0.6667, 0.3333, 0.4236], ["C", 0.8333, 0.6667, 0.4236], ["C", 0.8333, 0.1667, 0.4236], ["Si", 1.0, 0.5, 0.3818], ["Si", 0.1667, 0.8333, 0.3818], ["Si", 0.0, 0.0, 0.3818], ["Si", 0.1667, 0.3333, 0.3818], ["Si", 0.3333, 0.6667, 0.3818], ["Si", 0.3333, 0.1667, 0.3818], ["Si", 0.5, 0.5, 0.3818], ["Si", 0.6667, 0.8333, 0.3818], ["Si", 0.5, 1.0, 0.3818], ["Si", 0.6667, 0.3333, 0.3818], ["Si", 0.8333, 0.6667, 0.3818], ["Si", 0.8333, 0.1667, 0.3818], ["C", 0.1667, 0.6667, 0.368], ["C", 0.3333, 0.0, 0.368], ["C", 0.1667, 0.1667, 0.368], ["C", 0.3333, 0.5, 0.368], ["C", 0.5, 0.8333, 0.368], ["C", 0.5, 0.3333, 0.368], ["C", 0.6667, 0.6667, 0.368], ["C", 0.8333, 0.0, 0.368], ["C", 0.6667, 0.1667, 0.368], ["C", 0.8333, 0.5, 0.368], ["C", 0.0, 0.8333, 0.368], ["C", 0.0, 0.3333, 0.368], ["H", 0.1667, 0.6667, 0.3444], ["H", 0.3333, 0.0, 0.3444], ["H", 0.1667, 0.1667, 0.3444], ["H", 0.3333, 0.5, 0.3444], ["H", 0.5, 0.8333, 0.3444], ["H", 0.5, 0.3333, 0.3444], ["H", 0.6667, 0.6667, 0.3444], ["H", 0.8333, 0.0, 0.3444], ["H", 0.6667, 0.1667, 0.3444], ["H", 0.8333, 0.5, 0.3444], ["H", 0.0, 0.8333, 0.3444], ["H", 0.0, 0.3333, 0.3444], ["Si", 0.997, 0.5052, 0.0009], ["Si", 0.1681, 0.8392, 0.0022], ["Si", 0.9993, 0.0042, 0.9998], ["Si", 0.1654, 0.3412, 0.0012], ["Si", 0.3322, 0.6734, 0.0011], ["Si", 0.3362, 0.1759, 0.999], ["Si", 0.4954, 0.5034, 0.9998], ["Si", 0.6645, 0.8465, 0.9975], ["Si", 0.4943, 0.0039, 0.9996], ["Si", 0.6638, 0.339, 0.0], ["Si", 0.8333, 0.6674, 0.0011], ["Si", 0.8414, 0.1771, 0.9981], ["C", 0.1656, 0.6707, 0.0143], ["C", 0.3318, 0.0072, 0.0145], ["C", 0.1663, 0.1724, 0.0129], ["C", 0.3337, 0.5068, 0.0143], ["C", 0.4985, 0.8386, 0.014], ["C", 0.5006, 0.3408, 0.0144], ["C", 0.6655, 0.6737, 0.011], ["C", 0.833, 0.006, 0.0127], ["C", 0.6672, 0.1711, 0.0115], ["C", 0.8306, 0.5017, 0.0148], ["C", 0.9988, 0.8361, 0.0145], ["C", 0.0007, 0.3411, 0.0149], ["Si", 0.1666, 0.667, 0.0559], ["Si", 0.3332, 0.0016, 0.0557], ["Si", 0.1666, 0.1674, 0.055], ["Si", 0.3336, 0.5011, 0.0558], ["Si", 0.5002, 0.8343, 0.0554], ["Si", 0.5001, 0.3346, 0.0556], ["Si", 0.6663, 0.6683, 0.0546], ["Si", 0.8329, 0.001, 0.0548], ["Si", 0.6669, 0.1674, 0.0545], ["Si", 0.8327, 0.4998, 0.056], ["Si", 0.9999, 0.8339, 0.0559], ["Si", 0.9998, 0.3342, 0.0558], ["C", 0.1667, 0.5, 0.0692], ["C", 0.3333, 0.8333, 0.0692], ["C", 0.1667, 1.0, 0.0692], ["C", 0.3333, 0.3333, 0.0692], ["C", 0.5, 0.6667, 0.0692], ["C", 0.5, 0.1667, 0.0692], ["C", 0.6667, 0.5, 0.0692], ["C", 0.8333, 0.8333, 0.0692], ["C", 0.6667, 1.0, 0.0692], ["C", 0.8333, 0.3333, 0.0692], ["C", 0.0, 0.6667, 0.0692], ["C", 0.0, 0.1667, 0.0692], ["Si", 0.1667, 0.5, 0.1109], ["Si", 0.3333, 0.8333, 0.1109], ["Si", 0.1667, 1.0, 0.1109], ["Si", 0.3333, 0.3333, 0.1109], ["Si", 0.5, 0.6667, 0.1109], ["Si", 0.5, 0.1667, 0.1109], ["Si", 0.6667, 0.5, 0.1109], ["Si", 0.8333, 0.8333, 0.1109], ["Si", 0.6667, 1.0, 0.1109], ["Si", 0.8333, 0.3333, 0.1109], ["Si", 0.0, 0.6667, 0.1109], ["Si", 0.0, 0.1667, 0.1109], ["C", 0.1667, 0.6667, 0.1248], ["C", 0.3333, 0.0, 0.1248], ["C", 0.1667, 0.1667, 0.1248], ["C", 0.3333, 0.5, 0.1248], ["C", 0.5, 0.8333, 0.1248], ["C", 0.5, 0.3333, 0.1248], ["C", 0.6667, 0.6667, 0.1248], ["C", 0.8333, 0.0, 0.1248], ["C", 0.6667, 0.1667, 0.1248], ["C", 0.8333, 0.5, 0.1248], ["C", 0.0, 0.8333, 0.1248], ["C", 0.0, 0.3333, 0.1248], ["Si", 0.1667, 0.6667, 0.1664], ["Si", 0.3333, 0.0, 0.1664], ["Si", 0.1667, 0.1667, 0.1664], ["Si", 0.3333, 0.5, 0.1664], ["Si", 0.5, 0.8333, 0.1664], ["Si", 0.5, 0.3333, 0.1664], ["Si", 0.6667, 0.6667, 0.1664], ["Si", 0.8333, 0.0, 0.1664], ["Si", 0.6667, 0.1667, 0.1664], ["Si", 0.8333, 0.5, 0.1664], ["Si", 0.0, 0.8333, 0.1664], ["Si", 0.0, 0.3333, 0.1664], ["C", 1.0, 0.5, 0.1802], ["C", 0.1667, 0.8333, 0.1802], ["C", 0.0, 0.0, 0.1802], ["C", 0.1667, 0.3333, 0.1802], ["C", 0.3333, 0.6667, 0.1802], ["C", 0.3333, 0.1667, 0.1802], ["C", 0.5, 0.5, 0.1802], ["C", 0.6667, 0.8333, 0.1802], ["C", 0.5, 1.0, 0.1802], ["C", 0.6667, 0.3333, 0.1802], ["C", 0.8333, 0.6667, 0.1802], ["C", 0.8333, 0.1667, 0.1802], ["Si", 1.0, 0.5, 0.2219], ["Si", 0.1667, 0.8333, 0.2219], ["Si", 0.0, 0.0, 0.2219], ["Si", 0.1667, 0.3333, 0.2219], ["Si", 0.3333, 0.6667, 0.2219], ["Si", 0.3333, 0.1667, 0.2219], ["Si", 0.5, 0.5, 0.2219], ["Si", 0.6667, 0.8333, 0.2219], ["Si", 0.5, 1.0, 0.2219], ["Si", 0.6667, 0.3333, 0.2219], ["Si", 0.8333, 0.6667, 0.2219], ["Si", 0.8333, 0.1667, 0.2219], ["C", 0.1667, 0.6667, 0.2358], ["C", 0.3333, 0.0, 0.2358], ["C", 0.1667, 0.1667, 0.2358], ["C", 0.3333, 0.5, 0.2358], ["C", 0.5, 0.8333, 0.2358], ["C", 0.5, 0.3333, 0.2358], ["C", 0.6667, 0.6667, 0.2358], ["C", 0.8333, 0.0, 0.2358], ["C", 0.6667, 0.1667, 0.2358], ["C", 0.8333, 0.5, 0.2358], ["C", 0.0, 0.8333, 0.2358], ["C", 0.0, 0.3333, 0.2358], ["H", 0.1667, 0.6667, 0.2593], ["H", 0.3333, 0.0, 0.2593], ["H", 0.1667, 0.1667, 0.2593], ["H", 0.3333, 0.5, 0.2593], ["H", 0.5, 0.8333, 0.2593], ["H", 0.5, 0.3333, 0.2593], ["H", 0.6667, 0.6667, 0.2593], ["H", 0.8333, 0.0, 0.2593], ["H", 0.6667, 0.1667, 0.2593], ["H", 0.8333, 0.5, 0.2593], ["H", 0.0, 0.8333, 0.2593], ["H", 0.0, 0.3333, 0.2593], ["O", 0.1672, 0.4687, 0.919], ["Al", 0.3365, 0.1945, 0.8791], ["Si", 0.2824, 0.3557, 0.7015], ["O", 0.4029, 0.3103, 0.7039], ["Al", 0.4086, 0.9231, 0.8865], ["O", 0.1639, 0.8313, 0.9652], ["O", 0.8216, 0.5379, 0.7686], ["O", 0.0947, 0.2132, 0.7901], ["O", 0.6304, 0.8016, 0.7519], ["O", 0.0144, 0.5115, 0.6429], ["O", 0.1407, 0.0404, 0.8867], ["O", 0.3478, 0.2331, 0.8403], ["O", 0.4684, 0.491, 0.9629], ["Al", 0.0009, 0.8318, 0.9516], ["Al", 0.7841, 0.5595, 0.8063], ["Si", 0.2609, 0.4665, 0.8902], ["Al", 0.9157, 0.4624, 0.6835], ["O", 0.3922, 0.0734, 0.7378], ["Al", 0.0081, 0.3658, 0.9445], ["Si", 0.9707, 0.9515, 0.7337], ["O", 0.6466, 0.0234, 0.7253], ["Al", 0.4006, 0.0985, 0.8292], ["O", 0.6311, 0.6447, 0.8583], ["O", 0.4559, 0.8424, 0.9179], ["O", 0.5568, 0.7758, 0.6944], ["O", 0.6707, 0.5721, 0.7315], ["O", 0.8619, 0.3639, 0.9203], ["Al", 0.326, 0.8437, 0.9448], ["O", 0.222, 0.3045, 0.8814], ["O", 0.6561, 0.3082, 0.7338], ["Al", 0.7048, 0.6968, 0.7593], ["Al", 0.5001, 0.3479, 0.9423], ["Al", 0.0651, 0.4918, 0.7338], ["O", 0.5106, 0.0289, 0.6378], ["O", 0.6363, 0.8019, 0.639], ["O", 0.8803, 0.2036, 0.9635], ["O", 0.9987, 0.9823, 0.9644], ["O", 0.439, 0.9043, 0.7901], ["O", 0.7775, 0.0945, 0.7857], ["Al", 0.492, 0.2136, 0.7143], ["Al", 0.934, 0.1667, 0.8112], ["Al", 0.6767, 0.1805, 0.6596], ["O", 0.2557, 0.8834, 0.9108], ["O", 0.6842, 0.8067, 0.9092], ["O", 0.4325, 0.6385, 0.8209], ["Al", 0.7933, 0.1343, 0.747], ["Si", 0.1113, 0.8731, 0.8932], ["Al", 0.6086, 0.9818, 0.8045], ["O", 0.9779, 0.7952, 0.9152], ["O", 0.7465, 0.4635, 0.6861], ["O", 0.4646, 0.985, 0.9648], ["O", 0.9642, 0.7061, 0.8074], ["O", 0.1291, 0.3464, 0.6398], ["O", 0.2435, 0.5514, 0.8633], ["O", 0.3347, 0.4983, 0.68], ["O", 0.4063, 0.0693, 0.8691], ["Si", 0.7547, 0.4809, 0.7324], ["Si", 0.7372, 0.2745, 0.8379], ["O", 0.3259, 0.6745, 0.9636], ["O", 0.6612, 0.3635, 0.9634], ["Al", 0.1922, 0.1449, 0.8155], ["O", 0.1405, 0.0741, 0.7437], ["O", 0.9178, 0.0677, 0.7397], ["O", 0.7309, 0.4172, 0.8296], ["O", 0.6756, 0.8804, 0.8235], ["Si", 0.8007, 0.2144, 0.9], ["O", 0.6799, 0.5231, 0.9193], ["Al", 0.1908, 0.518, 0.6613], ["Si", 0.2688, 0.0499, 0.7595], ["Si", 0.3617, 0.0378, 0.6578], ["Al", 0.808, 0.4934, 0.9398], ["O", 0.1202, 0.2134, 0.6867], ["O", 0.0248, 0.1089, 0.838], ["O", 0.9381, 0.1937, 0.8932], ["O", 0.8121, 0.1473, 0.637], ["O", 0.6758, 0.3321, 0.6373], ["O", 0.5288, 0.5125, 0.6414], ["Al", 0.68, 0.4938, 0.6546], ["Si", 0.3273, 0.6819, 0.8391], ["O", 0.8571, 0.6626, 0.9649], ["Si", 0.6061, 0.707, 0.8276], ["O", 0.3532, 0.1647, 0.6376], ["O", 0.6877, 0.065, 0.9167], ["O", 0.8231, 0.6497, 0.6391], ["O", 0.2223, 0.3814, 0.7326], ["Al", 0.0521, 0.1454, 0.8759], ["O", 0.4237, 0.8303, 0.8572], ["O", 0.3622, 0.2006, 0.9643], ["O", 0.7185, 0.2391, 0.873], ["O", 0.6519, 0.8696, 0.962], ["O", 0.907, 0.8103, 0.7554], ["O", 0.0054, 0.0415, 0.6429], ["O", 0.2366, 0.8771, 0.6395], ["O", 0.3839, 0.7818, 0.7338], ["Al", 0.9727, 0.2069, 0.6615], ["O", 0.2436, 0.0154, 0.6829], ["O", 0.9595, 0.9122, 0.6999], ["O", 0.9603, 0.3106, 0.7473], ["O", 0.0824, 0.769, 0.8663], ["O", 0.5149, 0.1379, 0.6806], ["O", 0.4188, 0.5462, 0.9084], ["O", 0.1828, 0.874, 0.7663], ["Al", 0.4995, 0.6719, 0.6632], ["O", 0.9247, 0.533, 0.7217], ["Si", 0.629, 0.8978, 0.9271], ["Al", 0.0839, 0.2343, 0.7519], ["Al", 0.1185, 0.7881, 0.8294], ["O", 0.0997, 0.5065, 0.6941], ["O", 0.2098, 0.6956, 0.8195], ["Al", 0.6214, 0.6276, 0.8975], ["Si", 0.5521, 0.8448, 0.7257], ["O", 0.17, 0.3722, 0.9653], ["O", 0.438, 0.2827, 0.9084], ["O", 0.6749, 0.6458, 0.8], ["O", 0.5896, 0.1338, 0.8224], ["O", 0.8847, 0.2785, 0.829], ["O", 0.3231, 0.159, 0.7871], ["Al", 0.326, 0.5199, 0.9453], ["Al", 0.3036, 0.7927, 0.7658], ["O", 0.9829, 0.5018, 0.9643], ["Al", 0.0065, 0.7041, 0.7686], ["Al", 0.0955, 0.0332, 0.6767], ["O", 0.2068, 0.9748, 0.824], ["O", 0.8518, 0.2683, 0.6809], ["O", 0.1267, 0.6268, 0.7612], ["O", 0.3391, 0.6598, 0.6408]]}, "structure_after_r2scan": {"lattice_angstrom": [[9.228, 5.328, 0.0], [-9.228, 5.328, 0.0], [0.0, 0.0, 45.392]], "sites_fractional": [["Si", 0.0006, 0.5003, 0.6061], ["Si", 0.1805, 0.84, 0.6049], ["Si", 0.9998, 0.002, 0.606], ["Si", 0.1606, 0.3316, 0.6037], ["Si", 0.3358, 0.6663, 0.6045], ["Si", 0.3378, 0.1667, 0.6023], ["Si", 0.5074, 0.5007, 0.6043], ["Si", 0.662, 0.8255, 0.6046], ["Si", 0.5007, 0.0005, 0.6012], ["Si", 0.67, 0.3305, 0.6009], ["Si", 0.8355, 0.666, 0.6041], ["Si", 0.8288, 0.1593, 0.6007], ["C", 0.1683, 0.6658, 0.5915], ["C", 0.3366, 0.0023, 0.5876], ["C", 0.1672, 0.1675, 0.5912], ["C", 0.3349, 0.4976, 0.5917], ["C", 0.4989, 0.8318, 0.5899], ["C", 0.5033, 0.3347, 0.5895], ["C", 0.6692, 0.6655, 0.5892], ["C", 0.8325, 0.9936, 0.5901], ["C", 0.6671, 0.1646, 0.5877], ["C", 0.8373, 0.5001, 0.5898], ["C", 0.0059, 0.8362, 0.5929], ["C", 0.9968, 0.3323, 0.5896], ["Si", 0.1667, 0.6665, 0.5491], ["Si", 0.3336, 1.0, 0.5473], ["Si", 0.1662, 0.1665, 0.5488], ["Si", 0.3338, 0.4994, 0.5489], ["Si", 0.4993, 0.8326, 0.5483], ["Si", 0.5006, 0.3342, 0.548], ["Si", 0.6671, 0.6664, 0.5483], ["Si", 0.8332, 0.9978, 0.5484], ["Si", 0.6666, 0.1663, 0.547], ["Si", 0.8348, 0.5002, 0.5483], ["Si", 0.0012, 0.8343, 0.5495], ["Si", 0.9993, 0.3338, 0.5482], ["C", 0.1667, 0.5, 0.5345], ["C", 0.3333, 0.8333, 0.5345], ["C", 0.1667, 1.0, 0.5345], ["C", 0.3333, 0.3333, 0.5345], ["C", 0.5, 0.6667, 0.5345], ["C", 0.5, 0.1667, 0.5345], ["C", 0.6667, 0.5, 0.5345], ["C", 0.8333, 0.8333, 0.5345], ["C", 0.6667, 1.0, 0.5345], ["C", 0.8333, 0.3333, 0.5345], ["C", 0.0, 0.6667, 0.5345], ["C", 0.0, 0.1667, 0.5345], ["Si", 0.1667, 0.5, 0.4928], ["Si", 0.3333, 0.8333, 0.4928], ["Si", 0.1667, 1.0, 0.4928], ["Si", 0.3333, 0.3333, 0.4928], ["Si", 0.5, 0.6667, 0.4928], ["Si", 0.5, 0.1667, 0.4928], ["Si", 0.6667, 0.5, 0.4928], ["Si", 0.8333, 0.8333, 0.4928], ["Si", 0.6667, 1.0, 0.4928], ["Si", 0.8333, 0.3333, 0.4928], ["Si", 0.0, 0.6667, 0.4928], ["Si", 0.0, 0.1667, 0.4928], ["C", 0.1667, 0.6667, 0.4789], ["C", 0.3333, 0.0, 0.4789], ["C", 0.1667, 0.1667, 0.4789], ["C", 0.3333, 0.5, 0.4789], ["C", 0.5, 0.8333, 0.4789], ["C", 0.5, 0.3333, 0.4789], ["C", 0.6667, 0.6667, 0.4789], ["C", 0.8333, 0.0, 0.4789], ["C", 0.6667, 0.1667, 0.4789], ["C", 0.8333, 0.5, 0.4789], ["C", 0.0, 0.8333, 0.4789], ["C", 0.0, 0.3333, 0.4789], ["Si", 0.1667, 0.6667, 0.4373], ["Si", 0.3333, 0.0, 0.4373], ["Si", 0.1667, 0.1667, 0.4373], ["Si", 0.3333, 0.5, 0.4373], ["Si", 0.5, 0.8333, 0.4373], ["Si", 0.5, 0.3333, 0.4373], ["Si", 0.6667, 0.6667, 0.4373], ["Si", 0.8333, 0.0, 0.4373], ["Si", 0.6667, 0.1667, 0.4373], ["Si", 0.8333, 0.5, 0.4373], ["Si", 0.0, 0.8333, 0.4373], ["Si", 0.0, 0.3333, 0.4373], ["C", 1.0, 0.5, 0.4236], ["C", 0.1667, 0.8333, 0.4236], ["C", 0.0, 0.0, 0.4236], ["C", 0.1667, 0.3333, 0.4236], ["C", 0.3333, 0.6667, 0.4236], ["C", 0.3333, 0.1667, 0.4236], ["C", 0.5, 0.5, 0.4236], ["C", 0.6667, 0.8333, 0.4236], ["C", 0.5, 1.0, 0.4236], ["C", 0.6667, 0.3333, 0.4236], ["C", 0.8333, 0.6667, 0.4236], ["C", 0.8333, 0.1667, 0.4236], ["Si", 1.0, 0.5, 0.3818], ["Si", 0.1667, 0.8333, 0.3818], ["Si", 0.0, 0.0, 0.3818], ["Si", 0.1667, 0.3333, 0.3818], ["Si", 0.3333, 0.6667, 0.3818], ["Si", 0.3333, 0.1667, 0.3818], ["Si", 0.5, 0.5, 0.3818], ["Si", 0.6667, 0.8333, 0.3818], ["Si", 0.5, 1.0, 0.3818], ["Si", 0.6667, 0.3333, 0.3818], ["Si", 0.8333, 0.6667, 0.3818], ["Si", 0.8333, 0.1667, 0.3818], ["C", 0.1667, 0.6667, 0.368], ["C", 0.3333, 0.0, 0.368], ["C", 0.1667, 0.1667, 0.368], ["C", 0.3333, 0.5, 0.368], ["C", 0.5, 0.8333, 0.368], ["C", 0.5, 0.3333, 0.368], ["C", 0.6667, 0.6667, 0.368], ["C", 0.8333, 0.0, 0.368], ["C", 0.6667, 0.1667, 0.368], ["C", 0.8333, 0.5, 0.368], ["C", 0.0, 0.8333, 0.368], ["C", 0.0, 0.3333, 0.368], ["H", 0.1667, 0.6667, 0.3444], ["H", 0.3333, 0.0, 0.3444], ["H", 0.1667, 0.1667, 0.3444], ["H", 0.3333, 0.5, 0.3444], ["H", 0.5, 0.8333, 0.3444], ["H", 0.5, 0.3333, 0.3444], ["H", 0.6667, 0.6667, 0.3444], ["H", 0.8333, 0.0, 0.3444], ["H", 0.6667, 0.1667, 0.3444], ["H", 0.8333, 0.5, 0.3444], ["H", 0.0, 0.8333, 0.3444], ["H", 0.0, 0.3333, 0.3444], ["Si", 0.995, 0.4996, 0.0007], ["Si", 0.1672, 0.8345, 0.0021], ["Si", 0.9976, 0.998, 0.9993], ["Si", 0.1637, 0.3354, 0.0016], ["Si", 0.3309, 0.6668, 0.0011], ["Si", 0.3352, 0.1711, 0.999], ["Si", 0.4944, 0.4974, 0.9997], ["Si", 0.6631, 0.8386, 0.9983], ["Si", 0.4927, 0.9976, 0.9995], ["Si", 0.6624, 0.3326, 0.0004], ["Si", 0.8308, 0.6615, 0.0014], ["Si", 0.8395, 0.1706, 0.9985], ["C", 0.1643, 0.6658, 0.0141], ["C", 0.3308, 0.0027, 0.0144], ["C", 0.1645, 0.1669, 0.0128], ["C", 0.3325, 0.5015, 0.0144], ["C", 0.4972, 0.8331, 0.014], ["C", 0.4996, 0.3358, 0.0145], ["C", 0.6639, 0.6681, 0.0115], ["C", 0.8318, 0.0002, 0.0128], ["C", 0.6655, 0.1653, 0.0117], ["C", 0.8293, 0.4967, 0.0149], ["C", 0.9977, 0.8311, 0.0144], ["C", 0.9991, 0.3365, 0.015], ["Si", 0.1662, 0.6661, 0.0557], ["Si", 0.333, 0.0009, 0.0555], ["Si", 0.1661, 0.1663, 0.0549], ["Si", 0.3335, 0.5004, 0.0558], ["Si", 0.4997, 0.8333, 0.0553], ["Si", 0.4999, 0.3338, 0.0556], ["Si", 0.6659, 0.667, 0.0547], ["Si", 0.8329, 0.0001, 0.0548], ["Si", 0.6665, 0.1661, 0.0545], ["Si", 0.8325, 0.4989, 0.056], ["Si", 0.9997, 0.8332, 0.0557], ["Si", 0.9995, 0.3338, 0.0558], ["C", 0.1667, 0.5, 0.0692], ["C", 0.3333, 0.8333, 0.0692], ["C", 0.1667, 1.0, 0.0692], ["C", 0.3333, 0.3333, 0.0692], ["C", 0.5, 0.6667, 0.0692], ["C", 0.5, 0.1667, 0.0692], ["C", 0.6667, 0.5, 0.0692], ["C", 0.8333, 0.8333, 0.0692], ["C", 0.6667, 1.0, 0.0692], ["C", 0.8333, 0.3333, 0.0692], ["C", 0.0, 0.6667, 0.0692], ["C", 0.0, 0.1667, 0.0692], ["Si", 0.1667, 0.5, 0.1109], ["Si", 0.3333, 0.8333, 0.1109], ["Si", 0.1667, 1.0, 0.1109], ["Si", 0.3333, 0.3333, 0.1109], ["Si", 0.5, 0.6667, 0.1109], ["Si", 0.5, 0.1667, 0.1109], ["Si", 0.6667, 0.5, 0.1109], ["Si", 0.8333, 0.8333, 0.1109], ["Si", 0.6667, 1.0, 0.1109], ["Si", 0.8333, 0.3333, 0.1109], ["Si", 0.0, 0.6667, 0.1109], ["Si", 0.0, 0.1667, 0.1109], ["C", 0.1667, 0.6667, 0.1248], ["C", 0.3333, 0.0, 0.1248], ["C", 0.1667, 0.1667, 0.1248], ["C", 0.3333, 0.5, 0.1248], ["C", 0.5, 0.8333, 0.1248], ["C", 0.5, 0.3333, 0.1248], ["C", 0.6667, 0.6667, 0.1248], ["C", 0.8333, 0.0, 0.1248], ["C", 0.6667, 0.1667, 0.1248], ["C", 0.8333, 0.5, 0.1248], ["C", 0.0, 0.8333, 0.1248], ["C", 0.0, 0.3333, 0.1248], ["Si", 0.1667, 0.6667, 0.1664], ["Si", 0.3333, 0.0, 0.1664], ["Si", 0.1667, 0.1667, 0.1664], ["Si", 0.3333, 0.5, 0.1664], ["Si", 0.5, 0.8333, 0.1664], ["Si", 0.5, 0.3333, 0.1664], ["Si", 0.6667, 0.6667, 0.1664], ["Si", 0.8333, 0.0, 0.1664], ["Si", 0.6667, 0.1667, 0.1664], ["Si", 0.8333, 0.5, 0.1664], ["Si", 0.0, 0.8333, 0.1664], ["Si", 0.0, 0.3333, 0.1664], ["C", 1.0, 0.5, 0.1802], ["C", 0.1667, 0.8333, 0.1802], ["C", 0.0, 0.0, 0.1802], ["C", 0.1667, 0.3333, 0.1802], ["C", 0.3333, 0.6667, 0.1802], ["C", 0.3333, 0.1667, 0.1802], ["C", 0.5, 0.5, 0.1802], ["C", 0.6667, 0.8333, 0.1802], ["C", 0.5, 1.0, 0.1802], ["C", 0.6667, 0.3333, 0.1802], ["C", 0.8333, 0.6667, 0.1802], ["C", 0.8333, 0.1667, 0.1802], ["Si", 1.0, 0.5, 0.2219], ["Si", 0.1667, 0.8333, 0.2219], ["Si", 0.0, 0.0, 0.2219], ["Si", 0.1667, 0.3333, 0.2219], ["Si", 0.3333, 0.6667, 0.2219], ["Si", 0.3333, 0.1667, 0.2219], ["Si", 0.5, 0.5, 0.2219], ["Si", 0.6667, 0.8333, 0.2219], ["Si", 0.5, 1.0, 0.2219], ["Si", 0.6667, 0.3333, 0.2219], ["Si", 0.8333, 0.6667, 0.2219], ["Si", 0.8333, 0.1667, 0.2219], ["C", 0.1667, 0.6667, 0.2358], ["C", 0.3333, 0.0, 0.2358], ["C", 0.1667, 0.1667, 0.2358], ["C", 0.3333, 0.5, 0.2358], ["C", 0.5, 0.8333, 0.2358], ["C", 0.5, 0.3333, 0.2358], ["C", 0.6667, 0.6667, 0.2358], ["C", 0.8333, 0.0, 0.2358], ["C", 0.6667, 0.1667, 0.2358], ["C", 0.8333, 0.5, 0.2358], ["C", 0.0, 0.8333, 0.2358], ["C", 0.0, 0.3333, 0.2358], ["H", 0.1667, 0.6667, 0.2593], ["H", 0.3333, 0.0, 0.2593], ["H", 0.1667, 0.1667, 0.2593], ["H", 0.3333, 0.5, 0.2593], ["H", 0.5, 0.8333, 0.2593], ["H", 0.5, 0.3333, 0.2593], ["H", 0.6667, 0.6667, 0.2593], ["H", 0.8333, 0.0, 0.2593], ["H", 0.6667, 0.1667, 0.2593], ["H", 0.8333, 0.5, 0.2593], ["H", 0.0, 0.8333, 0.2593], ["H", 0.0, 0.3333, 0.2593], ["O", 0.1642, 0.4476, 0.9186], ["Al", 0.3324, 0.1595, 0.8798], ["Si", 0.2705, 0.3343, 0.7019], ["O", 0.3876, 0.2864, 0.7068], ["Al", 0.3999, 0.8869, 0.8861], ["O", 0.1624, 0.8238, 0.965], ["O", 0.812, 0.4969, 0.7699], ["O", 0.086, 0.1732, 0.7908], ["O", 0.6247, 0.7688, 0.7533], ["O", 0.0153, 0.5031, 0.6431], ["O", 0.1338, 0.0048, 0.8873], ["O", 0.336, 0.1949, 0.8409], ["O", 0.4667, 0.4816, 0.963], ["Al", 0.9971, 0.8193, 0.9517], ["Al", 0.7769, 0.5229, 0.8072], ["Si", 0.2546, 0.4314, 0.8906], ["Al", 0.9135, 0.4462, 0.6847], ["O", 0.384, 0.0405, 0.7373], ["Al", 0.0057, 0.3532, 0.9447], ["Si", 0.9672, 0.9151, 0.734], ["O", 0.6406, 0.9875, 0.7253], ["Al", 0.3895, 0.0621, 0.8286], ["O", 0.628, 0.6153, 0.859], ["O", 0.4574, 0.8266, 0.9186], ["O", 0.5612, 0.7404, 0.6953], ["O", 0.6633, 0.5389, 0.7335], ["O", 0.8602, 0.3448, 0.9199], ["Al", 0.3248, 0.8293, 0.9452], ["O", 0.2182, 0.2678, 0.8841], ["O", 0.6439, 0.2773, 0.7331], ["Al", 0.7005, 0.6656, 0.7607], ["Al", 0.5016, 0.3327, 0.9413], ["Al", 0.0614, 0.45, 0.7343], ["O", 0.5084, 0.0237, 0.6374], ["O", 0.6312, 0.7955, 0.6391], ["O", 0.8805, 0.1937, 0.9641], ["O", 0.9957, 0.9712, 0.964], ["O", 0.431, 0.8629, 0.7901], ["O", 0.7699, 0.0551, 0.7863], ["Al", 0.4773, 0.1877, 0.7148], ["Al", 0.925, 0.1281, 0.8121], ["Al", 0.6729, 0.1722, 0.6593], ["O", 0.2465, 0.8471, 0.9103], ["O", 0.6795, 0.7826, 0.9098], ["O", 0.4281, 0.6028, 0.8209], ["Al", 0.7856, 0.0927, 0.7477], ["Si", 0.1013, 0.8364, 0.8933], ["Al", 0.6002, 0.9448, 0.8048], ["O", 0.9703, 0.7628, 0.9161], ["O", 0.7505, 0.4549, 0.6863], ["O", 0.4611, 0.9733, 0.9648], ["O", 0.9582, 0.6658, 0.8075], ["O", 0.1246, 0.3324, 0.6399], ["O", 0.2332, 0.5019, 0.8618], ["O", 0.3263, 0.4754, 0.6802], ["O", 0.3966, 0.0306, 0.8685], ["Si", 0.7474, 0.4483, 0.7341], ["Si", 0.7272, 0.2364, 0.8383], ["O", 0.3222, 0.6626, 0.9636], ["O", 0.661, 0.3517, 0.9639], ["Al", 0.1805, 0.1036, 0.8165], ["O", 0.135, 0.0387, 0.7451], ["O", 0.9113, 0.0286, 0.7405], ["O", 0.7196, 0.3788, 0.8302], ["O", 0.6686, 0.8475, 0.8246], ["Si", 0.8007, 0.1919, 0.9006], ["O", 0.6723, 0.5001, 0.9201], ["Al", 0.1871, 0.5031, 0.6615], ["Si", 0.2628, 0.0104, 0.76], ["Si", 0.3587, 0.0304, 0.6573], ["Al", 0.8084, 0.481, 0.9406], ["O", 0.1085, 0.1924, 0.6872], ["O", 0.0166, 0.0732, 0.8392], ["O", 0.9378, 0.1713, 0.893], ["O", 0.808, 0.1393, 0.6366], ["O", 0.6746, 0.3259, 0.6374], ["O", 0.5308, 0.5071, 0.6417], ["Al", 0.6852, 0.4893, 0.6552], ["Si", 0.3185, 0.6397, 0.8394], ["O", 0.8522, 0.6524, 0.9654], ["Si", 0.6013, 0.6744, 0.8282], ["O", 0.3512, 0.1593, 0.6377], ["O", 0.6952, 0.0461, 0.9187], ["O", 0.8238, 0.6451, 0.6392], ["O", 0.204, 0.3559, 0.7332], ["Al", 0.0471, 0.1132, 0.877], ["O", 0.4118, 0.7833, 0.8589], ["O", 0.3611, 0.1943, 0.9643], ["O", 0.7104, 0.2039, 0.8735], ["O", 0.6498, 0.8515, 0.9626], ["O", 0.9025, 0.7729, 0.7555], ["O", 0.999, 0.0287, 0.6429], ["O", 0.2347, 0.8708, 0.6391], ["O", 0.3791, 0.744, 0.7333], ["Al", 0.9665, 0.1923, 0.6611], ["O", 0.2405, 0.0061, 0.6826], ["O", 0.9583, 0.8828, 0.6998], ["O", 0.9473, 0.2697, 0.748], ["O", 0.0669, 0.7291, 0.8668], ["O", 0.5098, 0.127, 0.6805], ["O", 0.4139, 0.5198, 0.9083], ["O", 0.177, 0.8334, 0.7658], ["Al", 0.4993, 0.6544, 0.6624], ["O", 0.9182, 0.4991, 0.7238], ["Si", 0.6291, 0.878, 0.9278], ["Al", 0.0742, 0.1973, 0.7526], ["Al", 0.1097, 0.7481, 0.8301], ["O", 0.0943, 0.4829, 0.6945], ["O", 0.2012, 0.656, 0.8205], ["Al", 0.616, 0.6039, 0.898], ["Si", 0.5489, 0.8092, 0.7261], ["O", 0.1675, 0.3643, 0.9658], ["O", 0.4408, 0.2488, 0.9084], ["O", 0.6724, 0.6147, 0.801], ["O", 0.5798, 0.095, 0.8228], ["O", 0.8743, 0.2402, 0.8291], ["O", 0.3186, 0.115, 0.7886], ["Al", 0.3233, 0.5065, 0.9454], ["Al", 0.2977, 0.752, 0.7654], ["O", 0.9777, 0.4906, 0.9638], ["Al", 0.0003, 0.6603, 0.7688], ["Al", 0.0861, 0.0134, 0.6766], ["O", 0.1936, 0.9343, 0.8248], ["O", 0.8459, 0.2522, 0.681], ["O", 0.1226, 0.585, 0.7619], ["O", 0.3367, 0.6469, 0.6415]]}, "definitions": "The barrier for holes is the channel's valence edge less the insulator's, and that for electrons is the insulator's conduction edge less the channel's. By our own rule, the glass's valence edge passes over one filled level for every 20 anions, which in oxides usually puts it 0.2 to 0.7 eV under the highest, and with nitrogen can put it further. Its conduction edge passes over up to as many empty levels that are spread over fewer than ten atoms.", "notes_on_the_results": {"known_limit": "Against 12 measured cases on GaN and SiC, ten of this method's conduction edges were within about 0.8 eV, as often high as low. MgO's was about 3 eV too low, and that of an oxide of Al and Ti 1.5 eV too high. So a change in the barrier for electrons between insulators was no better than predicting none. "}, "run_times": ["r²SCAN and HSE06 on the channel's crystal (8 atoms): 8 s on 16 vCPUs (Intel Xeon).", "melt, quench and vibrations of the glass with PET-MAD, 6 runs (122 atoms): 1,939 to 2,261 s each on 4 vCPUs (AMD EPYC, Intel Xeon).", "r²SCAN relaxation of the glass in the DFT code, 6 runs (122 atoms): 97 to 336 s each on 16 vCPUs (AMD EPYC, Intel Xeon).", "levels of the glass in the DFT code, once with HSE06 and twice with dielectric-dependent PBE0, 6 runs (122 atoms): 254 to 381 s each on 16 vCPUs (Intel Xeon).", "melt and quench of the insulator on the channel with PET-MAD, 10 runs (294 atoms): 681 to 2,397 s each on 16 vCPUs (AMD EPYC, Intel Xeon).", "r²SCAN relaxation of the stack in the DFT code, 10 runs (390 atoms): 151 to 297 s each on 16 vCPUs (AMD EPYC, Intel Xeon)."]}